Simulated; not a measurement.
{"material": "AlN with Mg on 16.7% of the cation sites and Ti on 16.7% of the cation sites, as a (0001) film at -2% biaxial strain", "wanted": "its permittivity, stiffness and piezoelectric constants", "series": ["AlN with n Mg on cation sites and n Ti on cation sites, in a cell of 48 formula units, as a film at -2% strain: the number n changes", "AlN with 8 Mg on cation sites and 8 Ti on cation sites, in a cell of 48 formula units, as a film: the strain changes", "AlN with 8 X on cation sites and 8 Ti on cation sites, in a cell of 48 formula units, as a film at -2% strain: the element X changes", "AlN with 8 Mg on cation sites and 8 X on cation sites, in a cell of 48 formula units, as a film at -2% strain: the element X changes"], "method": "Plane-wave PAW DFT in our DFT code, at 0 K, in a neutral periodic cell of 48 formula units, Al32Mg8Ti8N48, with a smooth cutoff centred at 570 eV (510 in HSE06). Structures were searched with the learned potential PET-MAD, and relaxed on the forces of r²SCAN+rVV10. The cations are in one fixed quasi-random arrangement. The film is a bulk cell with no surfaces, whose plane is held at this strain from the same composition's stress-free wurtzite phase (positive is tensile). Its height is free. Values in r²SCAN, PBEsol and LDA are each relaxed again in that functional, on its own lattice. Gaps are between the last filled and the first empty level on four k-points that include Γ, after a search for lower electronic states, and HSE06's are on the r²SCAN+rVV10 structures. Optical permittivities and Born charges are by perturbation theory, on k-points that our DFT code refines. The ions' harmonic response, the stiffness and the Berry phases are by finite differences on the k-point (¼, ¼, ¼).", "definitions": "Permittivities are relative and at fixed strain, stiffnesses are at fixed field, and piezoelectric constants are the proper ones. All are those of one domain, with no part from moving walls, hopping defects or a change of phase. Axis 3 is c, from a cation to the anion that it bonds along c, and the tensors are averaged about it. d33f = e33/C33 and e31f = e31 − e33·C13/C33 are a clamped film's, kt² = e33²/(e33² + ε₀·ε33·C33), and the sound speed is the longitudinal one at open circuit. Stiffnesses are the slopes of the stress in the strained state, and C13 is that of σ3. The effective polar frequency is that at which one vibration with all the Born charges' strength would give the ions' part of the permittivity. The shifts are means along axis 3, for a field or a strain along it, and linearity is tested only there. Coordinations are Hoppe's effective ones.", "known_errors": ["Mean errors of r²SCAN+rVV10 against measurements at room temperature, with marks that were set beforehand: undoped wurtzites' stiffness, 5% on 15 values (mark 10%); undoped wurtzites' piezoelectric constants, 17% on 6 values (mark 20%); undoped wurtzites' static permittivity, 8% on 5 values (mark 15%); AlScN's stiffness, 5% on 14 values (mark 10%) and 8% on 6 changes with doping (mark 50%); AlScN's piezoelectric constants e, 10% on 11 values (mark 20%) and 22% on 2 changes with doping (mark 50%); AlScN's piezoelectric constants d, 13% on 7 values (mark 30%); d33 in wurtzite alloys other than AlScN, 57% on 4 values (mark 30%), which misses; their gain in d33, 37% on 6 changes with doping (mark 50%); AlN alloys' coupling, 36% on 7 values (mark 30%) and 65% on 2 changes with doping (mark 50%), which misses; AlN alloys' sound speed, 6% on 5 values (mark 7%) and 20% on 3 changes with doping (mark 50%); AlN alloys' static permittivity, 19% on 8 values (mark 20%); wurtzites' optical permittivity, 12% on 11 values (mark 10%) and 37% on 5 changes with doping (mark 50%), which misses.", "For AlN and its alloys alone, the sizes were off by these amounts: static permittivity −35 to +15% (9 values); constants e −13 to +24% (14 values); constants d −22 to +28% (9 values); coupling −4 to +94% (7 values); stiffness −16 to +14% (19 values); optical permittivity −6 to −3% (3 values).", "Most alloys' measured values are films' or resonators', and laboratories differ by up to about half, so that error may not all be the method's. Strained films, GaN's piezoelectric constants and hosts other than AlN, GaN and ZnO weren't checked against measurements.", "Against denser k-meshes, in three alloys, the semilocal permittivities, stiffnesses and e33 moved by 0.2% at most, and the shears' e by under 2%.", "In 8 polar cells VASP, along our DFT code's patterns of shifts, differed on average by 12.6% in the ions' part of ε33, 1.2% in e33 and 0.3% in C33.", "In 12 nitride alloys, the standard deviation between two or three quasi-random arrangements was 0 to 8% in e33, 1 to 12% in d33f and 0 to 5% in ε33."], "phases": {"wurtzite": {"static_permittivity_33": {"r²SCAN+rVV10": 10.88, "r²SCAN": 10.92, "PBEsol": 11.72, "LDA": 11.47}, "static_permittivity_11": {"r²SCAN+rVV10": 9.08, "r²SCAN": 9.1, "PBEsol": 9.73, "LDA": 9.54}, "optical_permittivity_33": {"r²SCAN+rVV10": 5.22, "r²SCAN": 5.2, "PBEsol": 5.74, "LDA": 5.68}, "optical_permittivity_11": {"r²SCAN+rVV10": 4.93, "r²SCAN": 4.91, "PBEsol": 5.39, "LDA": 5.33}, "e33_C_per_m2": {"r²SCAN+rVV10": 1.34, "r²SCAN": 1.28, "PBEsol": 1.4, "LDA": 1.5}, "e31_C_per_m2": {"r²SCAN+rVV10": -0.68, "r²SCAN": -0.66, "PBEsol": -0.71, "LDA": -0.73}, "e15_C_per_m2": {"r²SCAN+rVV10": -0.37, "r²SCAN": -0.35, "PBEsol": -0.39, "LDA": -0.41}, "d33f_pm_per_V": {"r²SCAN+rVV10": 4.19, "r²SCAN": 4.0, "PBEsol": 4.75, "LDA": 4.9}, "e31f_C_per_m2": {"r²SCAN+rVV10": -1.2, "r²SCAN": -1.14, "PBEsol": -1.29, "LDA": -1.37}, "thickness_coupling_kt2_percent": {"r²SCAN+rVV10": 5.5, "r²SCAN": 5.0, "PBEsol": 6.0, "LDA": 6.7}, "C33_GPa": {"r²SCAN+rVV10": 319, "r²SCAN": 319, "PBEsol": 294, "LDA": 305}, "C11_GPa": {"r²SCAN+rVV10": 358, "r²SCAN": 357, "PBEsol": 332, "LDA": 348}, "C12_GPa": {"r²SCAN+rVV10": 160, "r²SCAN": 158, "PBEsol": 155, "LDA": 164}, "C13_GPa": {"r²SCAN+rVV10": 124, "r²SCAN": 121, "PBEsol": 122, "LDA": 130}, "C44_GPa": {"r²SCAN+rVV10": 91, "r²SCAN": 92, "PBEsol": 82, "LDA": 86}, "sound_speed_along_c_km_per_s": {"r²SCAN+rVV10": 9.96, "r²SCAN": 9.95, "PBEsol": 9.62, "LDA": 9.72}, "gap_eV": {"r²SCAN+rVV10": 1.75, "r²SCAN": 1.75, "PBEsol": 1.49, "LDA": 1.47, "HSE06": 2.66}, "lattice_constants_A": {"r²SCAN+rVV10": [3.122, 5.092], "r²SCAN": [3.126, 5.1], "PBEsol": [3.129, 5.098], "LDA": [3.105, 5.053]}, "what_explains_them_in_r²SCAN+rVV10": {"c_over_a": 1.631, "mean_u": 0.3789, "least_and_most_buckling_of_a_column_A": [0.49, 0.7], "volume_per_cation_site_A3": 21.49, "density_g_per_cm3": 3.402, "by_element": {"Al": {"coordination": 3.9, "bond_A": 1.878, "bader_charge_e": 2.5, "born_charge_11_33_e": [2.63, 2.76], "shift_against_N_pm_per_MV_per_cm": 0.22, "shift_against_N_pm_per_percent_of_strain": 0.77}, "Mg": {"coordination": 3.9, "bond_A": 2.027, "bader_charge_e": 1.69, "born_charge_11_33_e": [1.87, 2.04], "shift_against_N_pm_per_MV_per_cm": 0.26, "shift_against_N_pm_per_percent_of_strain": 1.23}, "Ti": {"coordination": 3.9, "bond_A": 1.906, "bader_charge_e": 2.03, "born_charge_11_33_e": [3.45, 3.63], "shift_against_N_pm_per_MV_per_cm": 0.25, "shift_against_N_pm_per_percent_of_strain": 1.51}, "N": {"coordination": 3.8, "bond_A": 1.9, "bader_charge_e": -2.29, "born_charge_11_33_e": [-2.64, -2.78]}}, "mean_stress_in_the_plane_GPa": -7.8, "effective_polar_frequency_11_33_per_cm": [650, 583], "ions'_part_of_the_permittivity_33": {"linear": 5.66, "between fields of ±1 MV/cm": 5.65}, "with_the_ions_clamped": {"e33_C_per_m2": -0.67, "C33_GPa": 437}, "ions'_part_of_e33_C_per_m2": {"linear": 2.01, "between strains of ±0.5%": 2.01}}}}, "changes": {"from": "AlN with Mg on 16.7% of the cation sites and Ti on 16.7% of the cation sites, as a (0001) film at 0% biaxial strain", "the wurtzite phase's static permittivity along c": {"r²SCAN+rVV10": -0.79, "r²SCAN": -0.76, "PBEsol": -0.88, "LDA": -0.89, "methods_agree_on_the_sign": "yes"}, "the wurtzite phase's e33, in C/m²": {"r²SCAN+rVV10": -0.56, "r²SCAN": -0.54, "PBEsol": -0.58, "LDA": -0.61, "methods_agree_on_the_sign": "yes"}, "the wurtzite phase's d33 with its plane clamped, in pm/V": {"r²SCAN+rVV10": -3.14, "r²SCAN": -2.98, "PBEsol": -3.69, "LDA": -3.85, "methods_agree_on_the_sign": "yes"}, "the wurtzite phase's thickness coupling kt², in %": {"r²SCAN+rVV10": -6.4, "r²SCAN": -5.9, "PBEsol": -7.0, "LDA": -7.7, "methods_agree_on_the_sign": "yes"}, "the wurtzite phase's C33, in GPa": {"r²SCAN+rVV10": 60, "r²SCAN": 58, "PBEsol": 59, "LDA": 64, "methods_agree_on_the_sign": "yes"}}, "r²SCAN+rVV10_structure_of_the_wurtzite_phase": {"cell_A": [[9.366, 0.0, 0.0], [0.0, 10.815, 0.0], [0.0, 0.0, 10.184]], "fractional_positions": {"Al": "0.9958 0.0024 0.9982; 0.1666 0.2457 0.0027; 0.0035 0.1626 0.2503; 0.9960 0.0033 0.5032; 0.1655 0.2486 0.5041; 0.0000 0.1673 0.7494; 0.1638 0.4127 0.7455; 0.9945 0.6693 0.2571; 0.1641 0.9239 0.2514; 0.9979 0.4984 0.5093; 0.9937 0.6673 0.7442; 0.1646 0.9212 0.7474; 0.3299 0.1646 0.2531; 0.5013 0.4109 0.2529; 0.5020 0.2465 0.5021; 0.3339 0.4985 0.0031; 0.5044 0.7504 0.9917; 0.5033 0.9243 0.2556; 0.5086 0.7558 0.5042; 0.5018 0.9141 0.7492; 0.8345 0.2452 0.9948; 0.6663 0.1620 0.2541; 0.6677 0.9998 0.5016; 0.8337 0.2450 0.5033; 0.6661 0.1654 0.7439; 0.8311 0.4141 0.7458; 0.6638 0.4992 0.9949; 0.8319 0.9226 0.2554; 0.6696 0.4991 0.5058; 0.8316 0.7552 0.5049; 0.6687 0.6671 0.7495; 0.8345 0.9207 0.7511", "Mg": "0.1674 0.4106 0.2521; 0.3389 0.9976 0.9979; 0.3372 0.0025 0.4999; 0.3352 0.1632 0.7448; 0.5031 0.4143 0.7472; 0.3358 0.6725 0.7512; 0.6675 0.9984 0.9964; 0.8268 0.7565 0.9953", "Ti": "0.9990 0.4981 0.9937; 0.1618 0.7538 0.9988; 0.1637 0.7539 0.5006; 0.5006 0.2497 0.9994; 0.3357 0.6692 0.2412; 0.3326 0.4965 0.5015; 0.8350 0.4121 0.2500; 0.6693 0.6679 0.2502", "N": "0.9976 0.9993 0.1884; 0.1642 0.2389 0.1855; 0.9991 0.1671 0.4370; 0.1608 0.4191 0.4506; 0.9998 0.0039 0.6869; 0.1542 0.2537 0.6866; 0.0016 0.1690 0.9385; 0.1690 0.4155 0.9405; 0.9912 0.5083 0.1853; 0.1582 0.7522 0.1951; 0.9944 0.6627 0.4427; 0.1506 0.9128 0.4354; 0.9973 0.5002 0.6949; 0.1515 0.7550 0.6842; 0.0047 0.6602 0.9312; 0.1555 0.9127 0.9364; 0.3333 0.9972 0.2051; 0.5020 0.2479 0.1951; 0.3318 0.1822 0.4359; 0.5081 0.4170 0.4382; 0.3327 0.9842 0.6965; 0.5118 0.2447 0.6794; 0.3342 0.1777 0.9474; 0.4972 0.4200 0.9520; 0.3448 0.5031 0.1918; 0.5044 0.7547 0.1870; 0.3396 0.6707 0.4342; 0.5142 0.9109 0.4361; 0.3213 0.4976 0.6809; 0.5139 0.7503 0.6828; 0.3305 0.6658 0.9602; 0.5033 0.9034 0.9305; 0.6685 0.0012 0.1992; 0.8342 0.2470 0.1864; 0.6702 0.1669 0.4382; 0.8354 0.4147 0.4397; 0.6696 0.0000 0.6872; 0.8350 0.2499 0.6886; 0.6690 0.1776 0.9314; 0.8303 0.4138 0.9385; 0.6672 0.4958 0.1883; 0.8332 0.7533 0.2027; 0.6706 0.6639 0.4382; 0.8352 0.9176 0.4423; 0.6803 0.5060 0.6855; 0.8332 0.7526 0.6898; 0.6581 0.6571 0.9366; 0.8452 0.9243 0.9299"}}, "run_times": ["one phase's search with PET-MAD, and its r²SCAN+rVV10 relaxations in our DFT code, 2 runs (96 atoms): 108 to 246 s each on 8 vCPUs (AMD EPYC).", "one phase's r²SCAN+rVV10 relaxations in our DFT code as a clamped film, with starts and steps from PET-MAD (96 atoms): 122 s on 8 vCPUs (Intel Xeon).", "r²SCAN+rVV10 relaxations and responses to fields and strains, for 1 phase, in our DFT code (96 atoms): 1,129 s on 16 vCPUs (Intel Xeon).", "the phases relaxed again in r²SCAN, in our DFT code, with steps from PET-MAD (96 atoms): 96 s on 8 vCPUs (Intel Xeon).", "r²SCAN relaxations and responses to fields and strains, for 1 phase, in our DFT code (96 atoms): 510 s on 16 vCPUs (AMD EPYC).", "the phases relaxed again in PBEsol, in our DFT code, with steps from PET-MAD (96 atoms): 69 s on 8 vCPUs (Intel Xeon).", "PBEsol relaxations and responses to fields and strains, for 1 phase, in our DFT code (96 atoms): 771 s on 16 vCPUs (Intel Xeon).", "the phases relaxed again in LDA, in our DFT code, with steps from PET-MAD (96 atoms): 74 s on 8 vCPUs (Intel Xeon).", "LDA relaxations and responses to fields and strains, for 1 phase, in our DFT code (96 atoms): 705 s on 16 vCPUs (Intel Xeon).", "HSE06 single points in our DFT code, with a search for lower electronic states (96 atoms): 345 s on 16 vCPUs (Intel Xeon)."]}